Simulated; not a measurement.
{"formula": "RbCdCrBr6", "space_group": "P312", "property": "relaxed structure and formation energy", "method": {"name": "r²SCAN+U+rVV10 (U = 1 eV on Cr)", "program": "dft", "known_error": "On oxides and halides with a U in our tests, it missed measured formation enthalpies by 0.03 eV per atom and volumes by 2% on average. Its competing phases and elements may have used any of our builds. Put on one zero, their energies agreed within 0.13 meV per atom in nine of ten, but about one magnetic run in fifty ended in another state."}, "notes": ["A learned potential took the relaxation's first steps, and DFT finished it. No distortion of lower symmetry was looked for, except any that an order of spins or orbitals brings, so the crystal may be unstable against one.", "The hull is built from a list of measured and predicted phases of these elements, in the same method. Most of those were relaxed by a learned potential and then loosely by DFT, which in a few left the potential's cell as it was.", "The energies of the metals with a U, and of O₂, F₂ and Cl₂, each have a shift that is fitted to measured formation enthalpies.", "The formation energy is relative to bcc Rb, hcp Cd, Cr's fitted energy and solid Br₂.", "Our list of phases has no other structure of this formula, so none was compared.", "In our tests on five chlorides and bromides, the gap in r²SCAN with a U was up to 1.5 eV too narrow.", "r²SCAN+U+rVV10 can choose the wrong magnetic order, or give one to a crystal that really has none."], "caution": "Some of these results are doubtful; see the notes after them.", "structure": {"cell": {"a": 6.845, "c": 7.476}, "sites": [["Rb", "1a", 0, 0, 0], ["Cd", "1d", "1/3", "2/3", 0.5], ["Cr", "1f", "2/3", "1/3", 0.5], ["Br", "6l", 0.3783, 0.0263, 0.3008]], "relaxed_in": "r²SCAN+U+rVV10 (U = 1 eV on Cr)", "before_relaxation": {"source": "a calculated one from the Alexandria database", "space_group": "P312", "cell": {"a": 6.991, "c": 7.652}, "sites": [["Rb", "1a", 0, 0, 0], ["Cd", "1d", "1/3", "2/3", 0.5], ["Cr", "1f", "2/3", "1/3", 0.5], ["Br", "6l", 0.385, 0.0296, 0.3048]]}}, "values": {"formation_energy_eV_per_atom": -1.205, "energy_above_hull_meV_per_atom": 52, "band_gap_eV": 2.31, "gap_is_direct": false, "least_direct_gap_eV": 2.34, "density_g_per_cm3": 3.99, "volume_Å3_per_atom": 33.71, "magnetic_order": "ferromagnetic", "kind_of_order_is_decided_in_this_method": false, "net_moment_μB_per_formula_unit": 3.0, "dimensions_of_bonding": 3, "is_polar": false, "nearest_neighbours_Å": {"Cr–Br": 2.53, "Cd–Br": 2.76, "Rb–Br": 3.37}, "neighbours": {"Rb": "6 Br at 3.37 Å [RbBr₆ octahedron, angles 80 to 103°]", "Cd": "6 Br at 2.76 Å [CdBr₆ octahedron, angles 79 to 95°]", "Cr": "6 Br at 2.53 Å [CrBr₆ octahedron, angles 88 to 95°]", "Br": "1 Cr at 2.53 Å, 1 Cd at 2.76 Å (Cr–Br–Cd 97°) and 1 Rb at 3.37 Å"}, "shortest_distances_of_other_pairs_Å": {"Cd–Cr": 3.95}, "lowest_mixture_of_other_formulas": [{"formula": "Rb3Cr2Br9", "space_group": "P6_3/mmc", "share_of_atoms": 0.518, "formation_energy_eV_per_atom": -1.465, "structure_is_by_analogy": true}, {"formula": "CdBr2", "space_group": "P6_3mc", "share_of_atoms": 0.333, "formation_energy_eV_per_atom": -1.048, "structure_is_from": "the Materials Project"}, {"formula": "CrBr3", "space_group": "R-3", "share_of_atoms": 0.148, "formation_energy_eV_per_atom": -0.996, "structure_is_from": "the Materials Project"}], "energy_above_that_mixture_meV_per_atom": 52}, "notes_on_the_results": {"notes": ["Another state ties with parallel spins, which are shown by convention.", "The lowest orders that were compared lie within 1 meV per magnetic atom of each other, so in this method the crystal would order only below about 10 K, if at all, unless other pairs of spins couple more strongly.", "Through its 6 Br, Cd shares edges with 3 Cr. Through its 6 Br, Cr shares edges with 3 Cd. That count leaves out Rb.", "The magnetic order is undecided, since the lowest states are too close to rank with confidence.", "Occupations of the d shells' natural orbitals, out of 1 for each spin, with U = 1 eV on Cr: Cr, majority 0.99 × 3, 0.42 × 2 and minority 0.25 × 2, 0.07 × 3.", "The band gap is indirect, from A to a point near k = (0.33, 0.33, 0.25). Both edges of the gap belong to the majority spin. The least direct gap within one spin lies at a point near k = (0.33, 0.33, 0.16). Here k is in the reciprocal axes of the conventional cell."]}, "run_times": {"relaxation_and_ground_state": ["The learned potential PET-OMat, first guess at the structure, which DFT may not use (9 atoms): 7 s on 4 vCPUs (AMD EPYC).", "r²SCAN+U+rVV10 single point, 7 runs (spin-polarised): from 14 s (9 atoms, 24 k-points, light settings) to 37 s (9 atoms, 150 k-points) on 4 vCPUs (Intel Xeon), summing to 2.8 min.", "r²SCAN+U+rVV10 single point, 2 runs (spin-polarised): 11 s (9 atoms, 192 k-points) and 50 s (18 atoms, 96 k-points) on 16 vCPUs (Intel Xeon).", "r²SCAN+U+rVV10 relaxation (9 atoms, 48 k-points, spin-polarised, 7 steps): 46 s on 16 vCPUs (Intel Xeon).", "r²SCAN+U+rVV10 single point (9 atoms, 3×3×3 k-mesh, light settings): 20 s on 4 vCPUs (Intel Xeon).", "r²SCAN+U+rVV10 single point with band energies, 2 runs (9 atoms, 192 k-points, spin-polarised): 20 s (bands at 28 k-points) and 27 s (bands at 34 k-points) on 16 vCPUs (Intel Xeon).", "Together these used 54 vCPU-minutes."]}}